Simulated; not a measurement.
{"stack_from_the_bottom_up": "Cu(111) | Rh(111), in a second orientation", "subject": "The electrical resistance and the adhesion of a clean, sharp join of two conductors, as at the floor of a via in a chip's wiring.", "series": ["Sharp joins of Cu and Rh (what changes is their faces or their orientation, and with those the strains of the match)"], "method": {"structure": "Plane-wave PAW r²SCAN in our DFT code, at 0 K, with a smooth cutoff centred on 450 eV and no spin–orbit coupling. The slab has 145 atoms and 85 Å², with vacuum beyond it and a dipole correction. Its crystals share one plane lattice, at which each bulk was relaxed along the normal. Each lead's outer planes keep that bulk's spacing, and the upper ones move as one block. The rest was relaxed with 12 k-points in the plane and 0.2 eV of Gaussian smearing, without spin.", "search": "The learned potentials PET-MAD-XS and PET-MAD proposed forms, in 360 relaxations and short anneals. Those varied each crystal's translation and twin, and the number of each lead's atoms at its face (by whole formula units), which come from or go to its bulk. 2 of 2 independent searches ended within 0.01 J/m² of PET-MAD's lowest. r²SCAN relaxed 6 forms, and the lowest that kept both leads' crystals whole is given. The faces, their terminations and orientation, and the repeat were chosen, and not searched. The interfaces were kept sharp, so mixing and reaction weren't tried.", "resistance": "Landauer transmission at zero bias between two semi-infinite perfect crystals, from plane-wave PAW DFT in our DFT code, in r²SCAN, PBEsol and LAK (the meta-GGA of Lebeda, Aschebrock and Kümmel), all on one structure. The junction's potential comes from a slab of 290 atoms, with about 15 Å or more of each crystal, k-points that span 38 Å or more, a Gaussian smearing of 0.1 eV and no search for lower electronic states. Each crystal's potential comes from a bulk run of its own. The plane waves fade out smoothly around 450 eV in r²SCAN, 360 eV in PBEsol and 570 eV in LAK. The conductance per area, G, is averaged over the electrons' energies at 300 K, with the atoms at rest, and is summed over 74 inequivalent k-points in r²SCAN, on a fixed mesh of 12×12. With G₁ and G₂ the perfect crystals' ballistic conductances, the specific resistance is 1/G − (1/G₁ + 1/G₂)/2, a formula that takes the arriving electrons' directions to be randomised. 1 fΩ m² is 10⁻¹⁵ Ω m².", "adhesion": "The work of adhesion parts two materials. A bare lead is left with a perfect, pure face, for which any atoms come from or go to its bulk. Each half keeps the stack's plane lattice, and was shaken and relaxed by r²SCAN, with no search for reconstructions. The energies are single points with 22 k-points and 0.15 eV of smearing, extrapolated to none, each with a search for lower electronic states, which tries other magnetic orders in r²SCAN only. PBEsol and RPBE use r²SCAN's structures, scaled evenly to their own mean volume of the two leads."}, "checks_and_errors": {"resistance": "This method missed its lab check. On sharp joins of 27 pairs of elemental metals, the main method differed from the resistances measured in cold, mostly sputtered multilayers by a factor of 1.8 on average, with 16 too high, and several off by over threefold. A magnet counted by a quarter of the sum of its two spins' resistances. Without the 4 pairs that mix most in those samples the mean factor was 1.6. Where two pairs' measurements differ by over 75%, it ordered them rightly 83% of the time. Through a layer of h-BN it was many orders of magnitude under the one measurement, whose transferred sheet may not have been in clean contact. We found no usable measurement for a conducting liner, a residue or a compound's join. As a second code, SIESTA with TBtrans repeated 88 of our smaller junctions in PBEsol, on the same structures and by the same formula. Of those, 53 had a liner or residue, and 81 were drawn at random. It gave no result on 2 more. It hadn't finished 2 more. Our DFT code's whole resistance differed from SIESTA's by a median 1.9%, and by at most 17%.", "adhesion": "Works of adhesion missed our lab check, on 12 similar pairs, nearly all with Cu. Clean cells at 0 K differed from the measurements, most of which were made hot, by 99% of their size on average (10 too high).", "our_tests_of_these_stacks": "In 12 stacks, longer leads with refined k-points moved the resistance by under 4%, but by 9% through graphene. In eight, denser k-points moved the work by under 1%. Relaxing 4 Å more of each lead moved the work by up to 3%, and the resistance by up to 4% in six joins and by 5, 9 and 21% through three crystalline films. In 12 joins drawn at random, a search of twice the effort from another seed found a form over 0.01 J/m² lower once, by 0.02 J/m². Another orientation can change both values far more.", "limits": "A real join is often rough, mixed or contaminated. A small repeat has no widely spaced misfit dislocations, and fixes the crystals' orientation and strain."}, "layers_in_r²SCAN": {"lower Cu": {"crystal": "fcc", "surface_cells": 16, "principal_strains_in_the_plane_percent": [-2.1, -2.1], "strain_along_the_normal_percent": 1.5}, "upper Rh": {"crystal": "fcc", "surface_cells": 13, "principal_strains_in_the_plane_percent": [2.2, 2.2], "strain_along_the_normal_percent": -1.2, "least_angle_between_its_closest_rows_and_those_of_the_crystal_below_deg": 14}, "atoms_added_to_the_lower_and_the_upper_lead's_perfect_face": [0, 0]}, "resistance": {"by_method": {"r²SCAN": {"specific_resistance_fOhm_m2": 0.461, "conductance_per_fOhm_m2": 0.8781, "perfect_crystal's_ballistic_conductance_per_fOhm_m2": {"lower Cu": 1.12, "upper Rh": 2.17}, "percent_of_channels_reflected": {"lower Cu": 21.5, "upper Rh": 59.5}, "percent_that_must_reflect_for_want_of_a_channel_at_the_same_wavevector_of_this_cell": {"lower Cu": 0.0, "upper Rh": 48.0}, "change_in_the_resistance_on_every_other_k_point_percent": -0.5}, "PBEsol": {"specific_resistance_fOhm_m2": 0.469, "conductance_per_fOhm_m2": 0.8705, "perfect_crystal's_ballistic_conductance_per_fOhm_m2": {"lower Cu": 1.12, "upper Rh": 2.14}, "percent_of_channels_reflected": {"lower Cu": 22.2, "upper Rh": 59.4}, "percent_that_must_reflect_for_want_of_a_channel_at_the_same_wavevector_of_this_cell": {"lower Cu": 0.0, "upper Rh": 48.0}, "change_in_the_resistance_on_every_other_k_point_percent": -1.2}, "LAK": {"specific_resistance_fOhm_m2": 0.451, "conductance_per_fOhm_m2": 0.8887, "perfect_crystal's_ballistic_conductance_per_fOhm_m2": {"lower Cu": 1.12, "upper Rh": 2.21}, "percent_of_channels_reflected": {"lower Cu": 20.5, "upper Rh": 59.7}, "percent_that_must_reflect_for_want_of_a_channel_at_the_same_wavevector_of_this_cell": {"lower Cu": 0.0, "upper Rh": 49.0}, "change_in_the_resistance_on_every_other_k_point_percent": 0.6}}, "range_across_methods_as_percent_of_their_mean": 3.7, "what_it_adds_to_a_via_of_10_by_10_nm_in_r²SCAN_ohm": 4.61, "specific_resistance_if_the_join_scattered_every_electron_at_random_from_r²SCAN's_leads_fOhm_m2": 0.678}, "adhesion": {"lower Cu | upper Rh": {"work_of_adhesion_J_m2": {"r²SCAN": 3.35, "PBEsol": 3.59, "RPBE": 2.56}, "work_functions_of_the_parted_faces_in_r²SCAN_eV": {"lower half": 4.95, "upper half": 5.07}}}, "other_low_forms": [{"r²SCAN_energy_over_the_given_form_J_m2": 0.014, "r²SCAN_specific_resistance_fOhm_m2": 0.478}], "bonds_and_charges_in_r²SCAN": {"lower Cu | upper Rh": {"spacing_of_the_two_first_layers_A": 2.24, "their_ranges_of_heights_A": [0.26, 0.02], "pairs_of_the_two_materials": {"Cu-Rh": {"shortest_A": 2.43, "within_3.29_A": {"per_nm2": 53.0, "mean_A": 2.77}}}, "atoms_at_the_interface": {"lower Cu": {"Cu": {"atoms": 16, "mean_bader_charge_e": 0.05, "mean_hirshfeld_moment_muB": 0.0}}, "upper Rh": {"Rh": {"atoms": 13, "mean_bader_charge_e": -0.09, "mean_hirshfeld_moment_muB": 0.01}}}}, "the leads' deeper relaxed planes": {"lower Cu": {"Cu": {"atoms": 32, "mean_bader_charge_e": 0.0, "mean_hirshfeld_moment_muB": 0.0}}, "upper Rh": {"Rh": {"atoms": 26, "mean_bader_charge_e": 0.01, "mean_hirshfeld_moment_muB": -0.07}}}, "net_bader_charge_e_per_nm2": {"lower Cu": 1.1, "upper Rh": -1.1}}, "notes": ["r²SCAN found moments of up to 0.5 μB in the stack and 0.6 μB in the upper half, counting the slab's far faces. The other methods' single points lost them, so those moments may be an artefact of r²SCAN."], "structure": {"about": "The relaxed slab. Its first 32 atoms and its next 26 are perfect crystal, which the lower and the upper lead continue.", "cell_A": [[9.9016, 0.0, 0.0], [-4.9508, 8.575, 0.0], [0.0, 0.0, 33.0]], "atoms_A": [["Cu", 4.951, 2.858, 8.595], ["Cu", 3.713, 5.002, 8.595], ["Cu", 2.475, 7.146, 8.595], ["Cu", 6.188, 0.715, 8.595], ["Cu", 7.426, 2.858, 8.595], ["Cu", 6.188, 5.002, 8.595], ["Cu", 4.951, 7.146, 8.595], ["Cu", 8.664, 0.715, 8.595], ["Cu", 0.0, 2.858, 8.595], ["Cu", -1.238, 5.002, 8.595], ["Cu", -2.475, 7.146, 8.595], ["Cu", 1.238, 0.715, 8.595], ["Cu", 2.475, 2.858, 8.595], ["Cu", 1.238, 5.002, 8.595], ["Cu", 0.0, 7.146, 8.595], ["Cu", 3.713, 0.715, 8.595], ["Cu", 3.713, 3.573, 6.5], ["Cu", 2.475, 5.717, 6.5], ["Cu", 1.238, 7.86, 6.5], ["Cu", 4.951, 1.429, 6.5], ["Cu", 6.188, 3.573, 6.5], ["Cu", 4.951, 5.717, 6.5], ["Cu", 3.713, 7.86, 6.5], ["Cu", 7.426, 1.429, 6.5], ["Cu", -1.238, 3.573, 6.5], ["Cu", -2.475, 5.717, 6.5], ["Cu", -3.713, 7.86, 6.5], ["Cu", 0.0, 1.429, 6.5], ["Cu", 1.238, 3.573, 6.5], ["Cu", 0.0, 5.717, 6.5], ["Cu", -1.238, 7.86, 6.5], ["Cu", 2.475, 1.429, 6.5], ["Rh", -1.018, 4.255, 23.579], ["Rh", 1.647, 3.596, 23.579], ["Rh", 4.313, 2.936, 23.579], ["Rh", 6.979, 2.276, 23.579], ["Rh", -0.257, 1.617, 23.579], ["Rh", 2.409, 0.957, 23.579], ["Rh", 5.075, 0.298, 23.579], ["Rh", 2.79, 8.213, 23.579], ["Rh", 5.456, 7.553, 23.579], ["Rh", -1.78, 6.894, 23.579], ["Rh", 0.886, 6.234, 23.579], ["Rh", 3.552, 5.575, 23.579], ["Rh", 6.217, 4.915, 23.579], ["Rh", 7.36, 3.816, 25.747], ["Rh", 0.124, 3.156, 25.747], ["Rh", 2.79, 2.496, 25.747], ["Rh", 5.456, 1.837, 25.747], ["Rh", 8.121, 1.177, 25.747], ["Rh", 0.886, 0.518, 25.747], ["Rh", -1.399, 8.433, 25.747], ["Rh", 1.267, 7.773, 25.747], ["Rh", 3.932, 7.114, 25.747], ["Rh", -3.303, 6.454, 25.747], ["Rh", -0.638, 5.794, 25.747], ["Rh", 2.028, 5.135, 25.747], ["Rh", 4.694, 4.475, 25.747], ["Cu", 8.658, 0.702, 14.913], ["Cu", 7.539, 2.968, 14.846], ["Cu", 6.182, 5.032, 14.685], ["Cu", 4.817, 7.046, 14.822], ["Cu", 1.154, 0.705, 14.932], ["Cu", 0.031, 2.907, 14.938], ["Cu", -1.277, 5.156, 14.853], ["Cu", -2.613, 7.22, 14.844], ["Cu", 3.743, 0.728, 14.913], ["Cu", 2.531, 2.775, 14.923], ["Cu", 1.227, 4.966, 14.911], ["Cu", -0.044, 7.207, 14.946], ["Cu", 6.281, 0.71, 14.937], ["Cu", 5.118, 2.82, 14.816], ["Cu", 3.734, 4.84, 14.804], ["Cu", 2.425, 7.037, 14.928], ["Cu", 7.427, 1.443, 12.804], ["Cu", 6.212, 3.564, 12.707], ["Cu", 4.926, 5.704, 12.697], ["Cu", 3.677, 7.866, 12.785], ["Cu", -0.014, 1.442, 12.816], ["Cu", -1.206, 3.605, 12.776], ["Cu", -2.468, 5.74, 12.712], ["Cu", -3.76, 7.86, 12.769], ["Cu", 2.465, 1.396, 12.815], ["Cu", 1.263, 3.56, 12.815], ["Cu", 0.024, 5.73, 12.8], ["Cu", -1.246, 7.851, 12.805], ["Cu", 4.96, 1.395, 12.786], ["Cu", 3.73, 3.519, 12.753], ["Cu", 2.481, 5.7, 12.789], ["Cu", 1.236, 7.856, 12.826], ["Cu", 6.186, 2.131, 10.673], ["Cu", 4.948, 4.277, 10.654], ["Cu", 3.703, 6.437, 10.668], ["Cu", 7.418, 0.004, 10.694], ["Cu", -1.238, 2.146, 10.696], ["Cu", -2.465, 4.286, 10.659], ["Cu", -3.716, 6.433, 10.657], ["Cu", -0.01, 0.006, 10.688], ["Cu", 1.238, 2.139, 10.704], ["Cu", 0.014, 4.288, 10.692], ["Cu", -1.225, 6.431, 10.675], ["Cu", 2.471, -0.009, 10.694], ["Cu", 3.709, 2.124, 10.684], ["Cu", 2.479, 4.281, 10.689], ["Cu", 1.244, 6.432, 10.694], ["Cu", -0.001, 8.564, 10.694], ["Rh", 3.544, 5.655, 17.105], ["Rh", 6.22, 4.891, 17.115], ["Rh", -1.028, 4.177, 17.108], ["Rh", 1.615, 3.618, 17.119], ["Rh", 4.241, 2.971, 17.105], ["Rh", 6.918, 2.221, 17.109], ["Rh", -0.247, 1.592, 17.121], ["Rh", 2.431, 0.971, 17.117], ["Rh", 5.058, 0.28, 17.114], ["Rh", 2.792, 8.234, 17.112], ["Rh", -4.362, 7.583, 17.106], ["Rh", -1.713, 6.851, 17.107], ["Rh", 0.9, 6.24, 17.113], ["Rh", 2.042, 5.142, 19.255], ["Rh", 4.685, 4.488, 19.228], ["Rh", 7.35, 3.798, 19.24], ["Rh", 0.128, 3.146, 19.273], ["Rh", 2.774, 2.497, 19.269], ["Rh", 5.419, 1.841, 19.25], ["Rh", 8.114, 1.187, 19.261], ["Rh", 0.892, 0.523, 19.27], ["Rh", -1.406, 8.414, 19.258], ["Rh", 1.269, 7.777, 19.264], ["Rh", 3.955, 7.14, 19.249], ["Rh", -3.289, 6.44, 19.231], ["Rh", -0.624, 5.763, 19.255], ["Rh", 0.512, 4.695, 21.437], ["Rh", 3.176, 4.037, 21.433], ["Rh", 5.833, 3.378, 21.427], ["Rh", -1.403, 2.72, 21.436], ["Rh", 1.267, 2.055, 21.446], ["Rh", 3.929, 1.393, 21.435], ["Rh", 6.593, 0.741, 21.432], ["Rh", 9.262, 0.081, 21.437], ["Rh", -2.924, 7.985, 21.434], ["Rh", -0.256, 7.328, 21.432], ["Rh", 2.415, 6.677, 21.431], ["Rh", 5.077, 6.014, 21.425], ["Rh", -2.16, 5.351, 21.428]]}, "run_times": ["r²SCAN relaxation of a bulk crystal, in our DFT code, 2 runs (1 atoms): 4 to 5 s each on 8 vCPUs (AMD EPYC).", "r²SCAN relaxation of the bulk crystals on their common plane lattice, in our DFT code (1 atoms): 56 s on 16 vCPUs (Intel Xeon).", "search for the stack's forms with the learned potentials PET-MAD-XS and PET-MAD, 2 runs (145 atoms): 410 to 444 s each on 16 vCPUs (AMD EPYC).", "r²SCAN relaxation of the stack, in our DFT code, 6 runs (142 to 145 atoms): 217 to 457 s each on 32 vCPUs (AMD EPYC, Intel Xeon).", "r²SCAN single point of a strained bulk crystal, in our DFT code (1 atoms): 13 s on 16 vCPUs (AMD EPYC).", "r²SCAN single point, in our DFT code, 2 runs (145 atoms): 152 to 179 s each on one H100.", "r²SCAN relaxation of one of the parted halves, in our DFT code, 3 runs (65 to 80 atoms): 65 to 308 s each on 16 vCPUs (AMD EPYC, Intel Xeon).", "r²SCAN single point, in our DFT code, 3 runs (65 to 80 atoms): 1,074 to 3,125 s each on 16 vCPUs (Intel Xeon, Intel Xeon Platinum 8488C).", "PBEsol relaxation of a bulk crystal, in our DFT code, 2 runs (1 atoms): 5 to 9 s each on 8 vCPUs (AMD EPYC).", "PBEsol single point, in our DFT code, 2 runs (65 to 80 atoms): 349 to 671 s each on 16 vCPUs (AMD EPYC, Intel Xeon 6975P-C).", "RPBE relaxation of a bulk crystal, in our DFT code, 2 runs (1 atoms): 5 to 6 s each on 8 vCPUs (AMD EPYC).", "RPBE single point, in our DFT code, 2 runs (65 to 80 atoms): 511 to 618 s each on 16 vCPUs (Intel Xeon).", "PBEsol single point, in our DFT code (145 atoms): 29 s on one H100.", "RPBE single point, in our DFT code (145 atoms): 37 s on one H100.", "r²SCAN transmission in our DFT code, 2 runs (290 atoms): 180 to 192 s each on one H100.", "PBEsol transmission in our DFT code (290 atoms): 161 s on one H100.", "LAK transmission in our DFT code (290 atoms): 242 s on one H100."]}